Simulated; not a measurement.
{"formula": "Ba2SrTeO6", "space_group": "R-3", "property": "spin–orbit splittings at the band edges", "method": {"name": "r²SCAN with spin–orbit coupling", "program": "dft", "known_error": "In our tests on 11 semiconductors with no atom heavier than tellurium, r²SCAN's split-off energies were typically 5% under the measured ones (in Carrier and Wei, arXiv:cond-mat/0403409), while its gaps are usually too narrow, and its spin splittings have had only one test against measurement (Sakano et al., arXiv:1205.3005)."}, "notes": ["The bands, and so the gap, were made self-consistent with spin–orbit coupling, with no atom moved.", "The crystal has an inversion, which with time reversal keeps every level twofold, so no band's spins are split.", "Coordinates of k are in the reciprocal axes of the conventional cell.", "The remaining notes are on the crystal's structure and ground state.", "The gap in r²SCAN is typically 20 to 30% too narrow, by our tests."], "structure": {"cell": {"a": 6.113, "c": 14.745}, "sites": [["Ba", "6c", 0, 0, 0.2516], ["Sr", "3a", 0, 0, 0], ["Te", "3b", 0, 0, 0.5], ["O", "18f", 0.0399, 0.4721, 0.2422]], "relaxed_in": "r²SCAN", "starting_structure": "a calculated one from the Materials Project"}, "values": {"r²SCAN_gap_without_the_coupling_eV": 4.26, "r²SCAN_gap_with_the_coupling_eV": 4.27, "valence_top_at": "zone-boundary point k = (0, 0.5, 1)", "conduction_bottom_at": "Γ", "valence_spin_splitting_meV": 0, "valence_spin_splitting_coefficient_α_eV_Å": 0, "conduction_spin_splitting_meV": 0, "conduction_spin_splitting_coefficient_α_eV_Å": 0}, "ground_state": {"method": "r²SCAN", "program": "dft", "energy_above_hull_meV_per_atom": 0, "magnetic_order": "none"}, "notes_on_the_results": {"notes": ["Without the coupling, neither edge is a threefold level that lies clear of the other bands, so no split-off energy is given."]}, "run_times": {"this_property": ["r²SCAN+SOC single point with band energies (10 atoms, 4×4×4 k-mesh, with a search for the band edges): 85 s on 16 vCPUs (Intel Xeon)."]}}